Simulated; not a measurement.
{"formula": "Cu3AuGe", "space_group": "Cmcm", "property": "electric field gradients and quadrupole couplings", "method": {"name": "r²SCAN", "program": "dft", "known_error": "These runs use's own PAW data, which differ from the ground state's."}, "notes": ["The gradients are for atoms at rest. Vzz is the tensor's principal value of largest size. A coupling is the size of eQVzz/h, for the isotope's tabulated quadrupole moment Q (Stone, IAEA, INDC(NDS)-0833, 2021). A site's number counts its element's sites in the structure's order.", "Spin–orbit coupling is left out, which can move the gradients at and beside Au. In our tests it moved some heavy elements' by next to nothing, and Bi's in Bi₂Se₃ by over half."], "caution": "Some of these results are doubtful; see the notes after them.", "structure": {"cell": {"a": 3.899, "b": 13.075, "c": 5.408}, "sites": [["Cu", "4c", 0, 0.2024, 0.25], ["Cu", "8f", 0, 0.3817, 0.5028], ["Au", "4c", 0, 0.0064, 0.25], ["Ge", "4c", 0, 0.8082, 0.25]], "relaxed_in": "r²SCAN", "starting_structure": "a calculated one from the Alexandria database"}, "values": {"sites": {"Cu1": {"Vzz_1e21_V_per_m2": 2.05, "asymmetry": 0.63, "isotope": "63Cu", "quadrupole_coupling_size_MHz": 10.9, "highest_NQR_line_MHz": 5.79}, "Cu2": {"Vzz_1e21_V_per_m2": -0.7, "asymmetry": 0.61, "isotope": "63Cu", "quadrupole_coupling_size_MHz": 3.73, "highest_NQR_line_MHz": 1.98}, "Au": {"Vzz_1e21_V_per_m2": 9.0, "asymmetry": 0.92, "Vzz_axis": "along a", "isotope": "197Au", "quadrupole_coupling_size_MHz": 119, "highest_NQR_line_MHz": 67.3}, "Ge": {"Vzz_1e21_V_per_m2": -7.62, "asymmetry": 0.93, "isotope": "73Ge", "quadrupole_coupling_size_MHz": 36.1, "highest_NQR_line_MHz": 5.58}}}, "ground_state": {"method": "r²SCAN", "program": "dft", "energy_above_hull_meV_per_atom": 89, "magnetic_order": "none"}, "notes_on_the_results": {"notes": ["By Löwdin's projections in the DFT code, Au's d orbitals hold 9.71 electrons, and dxy + dx²−y² − (dxz + dyz)/2 − dz² is −0.06, with z along the axis of Vzz. These counts move charge from anions to cations, so they compare only between sites with like neighbours, and to about 0.03 electron. A positive imbalance makes Vzz more positive, but uneven p orbitals, which aren't counted, often outweigh it.", "The gradient at Au is less sure than the known error says. Those of linear gold(I) were 11 to 38% too small, and those of square-planar gold(III) up to 1.9 mm/s off, most of all where the measured one is near zero.", "At Cu1, Cu2 and Ge, a coarser mesh of k-points may change the gradient by up to a quarter, or by 0.04 × 10²¹ V/m² where it is small.", "Where the asymmetry is near 1, Vzz's sign and axis say little."]}, "run_times": {"this_property": ["r²SCAN single point with electric field gradients (10 atoms, 2,940 k-points): 48 s on 16 vCPUs (Intel Xeon).", "r²SCAN single point with electric field gradients on a coarser k-mesh as a check (10 atoms, 1,440 k-points): 97 s on 4 vCPUs (Intel Xeon).", "r²SCAN single point (10 atoms, 756 k-points): 32 s on 4 vCPUs (AMD EPYC).", "Together these used 21 vCPU-minutes."]}}